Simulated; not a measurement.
{"series": "Loss of tBu from M(tBu)Cl3 as a radical, in the gas", "what_changes": "the central atom, M", "about": "These values are gathered from the members' own records, and the series may have further members that aren't given here. A pair of members is compared in the methods that have both. The methods disagree on it if two put it in opposite orders, each by more than any stated margin, and it's otherwise too close to tell if one is within that margin. Signs are counted likewise. A percentage is null where the mean size is within the margin. Agreement between methods doesn't show that they're right.", "quantities": [{"quantity": "the reaction's enthalpy at 298 K, in kJ/mol", "methods_and_checks": [{"for": ["Ti(tBu)Cl3", "Zr(tBu)Cl3", "Hf(tBu)Cl3", "V(tBu)Cl3"], "about": "Single points, in Gaussian bases, on PBE0-D3(BJ) structures, with shared vibrational and spin–orbit terms. CCSD(T) is in a triple-zeta basis, with MP2's correction to quadruple zeta. A member may never have been made. The check that follows covers only the members that are marked as within it. On 30 measured transition metals' bond enthalpies (nearly all to F, Cl or methyl, and none of them to Zr or Hf), ωB97M-V is off by a mean of 18 kJ/mol (4.8%), and passes the marks that were set beforehand."}, {"for": ["Si(tBu)Cl3", "Ge(tBu)Cl3", "Sn(tBu)Cl3"], "about": "Single points, in Gaussian bases, on PBE0-D3(BJ) structures, with shared vibrational and spin–orbit terms. CCSD(T) is in a triple-zeta basis, with MP2's correction to quadruple zeta. A member may never have been made. The check that follows covers only the members that are marked as within it. On 36 measured main-group bond enthalpies (nearly all to H, halogens or alkyls, and none of them to Ga or In), ωB97M-V is off by a mean of 10 kJ/mol (3.1%), and passes the marks that were set beforehand."}], "members": [{"member": "Ti(tBu)Cl3", "note": "It's within the check. ωB97M-V's reaction energy is 34 kJ/mol below CCSD(T)'s 222 (both electronic), so the main value is unsure.", "ωB97M-V": 178.4, "PBE0-D3(BJ)": 179.3, "r²SCAN-D4": 191.8, "ωB97M(2)": 202.7, "CCSD(T)": 212.5}, {"member": "Zr(tBu)Cl3", "ωB97M-V": 252.1, "PBE0-D3(BJ)": 244.3, "r²SCAN-D4": 234.6, "ωB97M(2)": 258.5, "CCSD(T)": 261.7}, {"member": "Hf(tBu)Cl3", "ωB97M-V": 278.8, "PBE0-D3(BJ)": 265.3, "r²SCAN-D4": 254.4, "ωB97M(2)": 287.8, "CCSD(T)": 284.0}, {"member": "V(tBu)Cl3", "note": "It's within the check. ωB97M-V's reaction energy is 35 kJ/mol below CCSD(T)'s 195 (both electronic), so the main value is unsure. The DFT code warned of VCl3 in CCSD(T) (reference not lowest), so that method's value is less sure.", "ωB97M-V": 150.6, "PBE0-D3(BJ)": 149.0, "r²SCAN-D4": 166.7, "ωB97M(2)": 185.7, "CCSD(T)": 185.7}, {"member": "Si(tBu)Cl3", "note": "It's within the check.", "ωB97M-V": 365.0, "PBE0-D3(BJ)": 335.7, "r²SCAN-D4": 315.9, "ωB97M(2)": 370.2, "CCSD(T)": 364.4}, {"member": "Ge(tBu)Cl3", "note": "It's within the check.", "ωB97M-V": 303.9, "PBE0-D3(BJ)": 287.7, "r²SCAN-D4": 269.7, "ωB97M(2)": 319.5, "CCSD(T)": 321.2}, {"member": "Sn(tBu)Cl3", "note": "It's within the check.", "ωB97M-V": 256.9, "PBE0-D3(BJ)": 240.8, "r²SCAN-D4": 223.1, "ωB97M(2)": 269.4, "CCSD(T)": 270.0}], "agreement": {"margin": 4.0, "all methods": {"on_each_member's_sign": {"agree": 7, "disagree": 0}, "on_each_pair's_order": {"agree": 20, "disagree": 1}}, "PBE0-D3(BJ) against ωB97M-V": {"on_each_member's_sign": {"agree": 7, "disagree": 0}, "on_each_pair's_order": {"agree": 20, "disagree": 0, "too_close_to_tell": 1}, "mean_difference": -11.9, "mean_absolute_difference_as_percent_of_the_mean_size": 4.8, "mean_absolute_difference_in_changes_between_members_as_percent_of_their_mean_size": 13.9}, "r²SCAN-D4 against ωB97M-V": {"on_each_member's_sign": {"agree": 7, "disagree": 0}, "on_each_pair's_order": {"agree": 20, "disagree": 1}, "mean_difference": -18.5, "mean_absolute_difference_as_percent_of_the_mean_size": 10.6, "mean_absolute_difference_in_changes_between_members_as_percent_of_their_mean_size": 33.3}, "ωB97M(2) against ωB97M-V": {"on_each_member's_sign": {"agree": 7, "disagree": 0}, "on_each_pair's_order": {"agree": 21, "disagree": 0}, "mean_difference": 15.4, "mean_absolute_difference_as_percent_of_the_mean_size": 6.1, "mean_absolute_difference_in_changes_between_members_as_percent_of_their_mean_size": 14.3}, "CCSD(T) against ωB97M-V": {"on_each_member's_sign": {"agree": 7, "disagree": 0}, "on_each_pair's_order": {"agree": 21, "disagree": 0}, "mean_difference": 16.3, "mean_absolute_difference_as_percent_of_the_mean_size": 6.4, "mean_absolute_difference_in_changes_between_members_as_percent_of_their_mean_size": 18.7}}}, {"quantity": "the length of the bond that breaks, in Å", "methods_and_checks": ["Relaxed in PBE0-D3(BJ), in the DFT code. On 33 measured gas-phase bond lengths, PBE0-D3(BJ) is off by a mean of 0.009 Å (0.5%), and passes the marks that were set beforehand."], "members": [{"member": "Ti(tBu)Cl3", "PBE0-D3(BJ)": 2.042}, {"member": "Zr(tBu)Cl3", "PBE0-D3(BJ)": 2.179}, {"member": "Hf(tBu)Cl3", "PBE0-D3(BJ)": 2.174}, {"member": "V(tBu)Cl3", "PBE0-D3(BJ)": 1.986}, {"member": "Si(tBu)Cl3", "PBE0-D3(BJ)": 1.873}, {"member": "Ge(tBu)Cl3", "PBE0-D3(BJ)": 1.963}, {"member": "Sn(tBu)Cl3", "PBE0-D3(BJ)": 2.167}]}]}